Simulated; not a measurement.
{"formula": "GaBO3", "space_group": "Pnma", "property": "electric field gradients and quadrupole couplings", "method": {"name": "r²SCAN", "program": "dft", "known_error": "In our tests on 74 crystals, 83 quadrupole couplings of various elements lay typically 10% from the measured ones, and within 25% four times in five, though small ones can be far off."}, "notes": ["The gradients are for atoms at rest. Vzz is the tensor's principal value of largest size. A coupling is the size of eQVzz/h, for the isotope's tabulated quadrupole moment Q (Stone, IAEA, INDC(NDS)-0833, 2021). A site's number counts its element's sites in the structure's order.", "The remaining notes are on the crystal's structure and ground state.", "The gap in r²SCAN is typically 20 to 30% too narrow, by our tests."], "caution": "Some of these results are doubtful; see the notes after them.", "structure": {"cell": {"a": 5.533, "b": 7.349, "c": 4.351}, "sites": [["Ga", "4a", 0, 0, 0], ["B", "4c", 0.1288, 0.25, 0.4978], ["O", "4c", 0.0358, 0.25, 0.2072], ["O", "8d", 0.1855, 0.0898, 0.6486]], "relaxed_in": "r²SCAN", "starting_structure": "a calculated one from the Open Quantum Materials Database"}, "values": {"sites": {"Ga": {"Vzz_1e21_V_per_m2": 3.76, "asymmetry": 0.85, "Vzz_axis": "towards a neighbouring O", "isotope": "69Ga", "quadrupole_coupling_size_MHz": 15.5, "highest_NQR_line_MHz": 8.65}, "B": {"Vzz_1e21_V_per_m2": 3.02, "asymmetry": 0.11, "isotope": "11B", "quadrupole_coupling_size_MHz": 2.97, "highest_NQR_line_MHz": 1.49}, "O1": {"Vzz_1e21_V_per_m2": -5.62, "asymmetry": 0.69, "isotope": "17O", "quadrupole_coupling_size_MHz": 3.48, "highest_NQR_line_MHz": 0.97}, "O2": {"Vzz_1e21_V_per_m2": -12.3, "asymmetry": 0.04, "isotope": "17O", "quadrupole_coupling_size_MHz": 7.59, "highest_NQR_line_MHz": 2.28}}}, "ground_state": {"method": "r²SCAN", "program": "dft", "energy_above_hull_meV_per_atom": 54, "magnetic_order": "none"}, "notes_on_the_results": {"notes": ["By Löwdin's projections, Ga's p orbital along the axis of Vzz holds 0.39 electrons, and the two across it 0.40 each on average. These counts move charge from anions to cations, so they compare only between sites with like neighbours, and to about 0.03 electron. In our tests an imbalance of under 0.2 electron followed the gradient poorly.", "Where the asymmetry is near 1, Vzz's sign and axis say little.", "The remaining notes are on the crystal's structure and ground state.", "The crystal lies 54 meV per atom above another structure of this formula, a measured one (COD 1520321) in space group R-3c."]}, "run_times": {"this_property": ["r²SCAN single point with electric field gradients (20 atoms, 224 k-points): 14 s on 4 vCPUs (AMD EPYC).", "r²SCAN single point (20 atoms, 224 k-points): 24 s on 4 vCPUs (AMD EPYC).", "Together these used 2.5 vCPU-minutes."]}}